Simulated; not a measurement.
{"formula": "Ca2(O2)Cl3", "space_group": "C2/m", "property": "magnetic ground state among collinear orders", "method": {"name": "r²SCAN", "program": "dft", "known_error": "On insulators without a U in our tests, it told rightly whether a magnet has a net moment or is an antiferromagnet in 124 of 135, missed measured ordered moments by 0.4 μB on average, and gave an order to 9 of 22 that really have none. Its competing phases and elements may have used any of our builds. Put on one zero, their energies agreed within 0.13 meV per atom in nine of ten, but about one magnetic run in fifty ended in another state."}, "notes": ["The moments are spins alone, and a site's is that within a sphere whose radius is about 0.4 of its atom's shortest bond.", "Where the moments lie on non-metals, the gap in r²SCAN can be far narrower than a hybrid functional's."], "caution": "Some of these results are doubtful; see the notes after them.", "structure": {"cell": {"a": 12.357, "b": 4.091, "c": 6.174, "beta": 98.79}, "sites": [["Ca", "4i", 0.3793, 0, 0.6913], ["O", "4g", 0, 0.3364, 0], ["Cl", "2c", 0, 0, 0.5], ["Cl", "4i", 0.2613, 0, 0.2611]], "relaxed_in": "r²SCAN", "starting_structure": "a calculated one from the Alexandria database"}, "values": {"magnetic_order": "antiferromagnetic", "kind_of_order_is_decided_in_this_method": true, "net_moment_μB_per_formula_unit": 0.0, "site_moments_μB": {"O": [0.33, -0.33]}, "list_of_orders": [{"order": "the ground state's order (spins opposed in all of the O–O pairs at 2.75 Å, none at 6.17 Å and half at 6.22 Å)", "energy_meV_per_magnetic_atom": -1.5}, {"order": "spins opposed in all of the O–O pairs at 2.75 Å, all at 6.17 Å and half at 6.22 Å", "energy_meV_per_magnetic_atom": -1.5}, {"order": "spins opposed in none of the O–O pairs at 2.75 Å, all at 6.17 Å and none at 6.22 Å", "energy_meV_per_magnetic_atom": -0.2}, {"order": "spins opposed in none of the O–O pairs at 2.75 Å, all at 6.17 Å and all at 6.22 Å", "energy_meV_per_magnetic_atom": -0.1}, {"order": "parallel spins", "energy_meV_per_magnetic_atom": 0}]}, "ground_state": {"method": "r²SCAN", "program": "dft", "energy_above_hull_meV_per_atom": 71}, "notes_on_the_results": {"notes": ["By their coarse meshes of k-points, the list's energies can be several meV off.", "Spins are parallel out to 1.34 Å, and opposed in all of the O–O pairs at 2.75 Å. The spins form (110) layers 1.3 to 2.6 Å apart, two up and two down.", "This is the lowest state found from seven collinear starts. The list's distances and energies, per O, are from rougher runs with fewer k-points, on the structure relaxed from parallel spins. With the full k-points, and relaxed only where that promised a gain, this state lies 1.5 meV per O below parallel spins. Relaxing this order promised next to no gain, so its structure is the one to which the parallel start relaxed. The list leaves out further states, from 0.0 up."]}}